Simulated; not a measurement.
{"formula": "Al2SeO6", "space_group": "Pnnm", "property": "surface energy and band edges", "of": {"face": "(0 0 1)", "termination": "half a plane of SeO2, with 2 O at 1.29 Å beneath it as cut"}, "method": {"name": "r²SCAN on a slab, with HSE06 for the band edges that are marked so", "program": "dft", "known_error": "In our tests on ten faces, ionisation energies were on average 0.4 eV off in HSE06 and 0.8 in r²SCAN, and up to 1.1 and 1.7 too low (MgO), and seven faces' affinities 0.3 and 0.4 eV off on average, and up to 0.9 and 1.2; the surface energy is untested."}, "notes": ["The band edges are the crystal's own, and leave out the face's states in the gap.", "The cut leaves half of one plane on each side, and a face that ends in a whole plane can have very different values.", "The cut breaks 9.4 Al–O (1.97 Å) and 9.4 Se–O (1.82 Å) bonds per nm², for the two new faces together.", "The slab is bare and stoichiometric. A learned potential (PET-OMat) chose its cut and starting positions, from which r²SCAN relaxed it, with its middle held. A reconstruction may have been missed.", "The remaining notes are on the crystal's structure and ground state.", "The gap in r²SCAN is typically 20 to 30% too narrow, by our tests."], "caution": "Some of these results are doubtful; see the notes after them.", "values": {"surface_energy_J_per_m2": 1.65, "ionisation_energy_eV": 8.46, "electron_affinity_eV": 4.99, "ionisation_energy_hse06_eV": 9.39, "electron_affinity_hse06_eV": 4.58, "gap_at_face_eV": 2.18, "filled_surface_states_above_valence_top_eV": 1.19, "empty_surface_states_below_conduction_bottom_eV": 0.1, "tensile_surface_stress_averaged_over_directions_N_per_m": 0.9, "outer_atoms_move_out_from_slab_middle_A": {"Se": -0.11, "O": 0.57}}, "structure": {"cell": {"a": 4.474, "b": 4.775, "c": 7.928}, "sites": [["Al", "4e", 0, 0, 0.1912], ["Se", "2c", 0, 0.5, 0], ["O", "4g", 0.1995, 0.1852, 0], ["O", "8h", 0.2257, 0.6632, 0.163]], "relaxed_in": "r²SCAN", "starting_structure": "a calculated one from the Alexandria database", "slab": {"atoms": 108, "thickness_A": 23.8, "surface_cell": {"a": 6.54, "b": 6.54, "gamma": 86.3}}}, "ground_state": {"method": "r²SCAN", "program": "dft", "energy_above_hull_meV_per_atom": 38, "magnetic_order": "none"}, "notes_on_the_results": {"notes": ["The face's states suggest that broken Se–O bonds are left dangling, and a face that rebonds can have a far lower energy and other band edges."]}, "run_times": {"this_property": ["The learned potential PET-OMat, first guess at the structure, which DFT may not use (18 atoms): 9 s on 4 vCPUs (Intel Xeon).", "The learned potential PET-OMat, screening and relaxations of candidate slabs, 3 runs (at most 128 atoms): from 78 s (1 face) to 7.4 min (12 faces) on 16 vCPUs, summing to 10 min.", "r²SCAN relaxation in a fixed cell, 6 runs (cell with vacuum): from 21 s (90 atoms, 8 k-points, 4 steps) to 43 s (72 atoms, 9 k-points, 13 steps) on 16 vCPUs (AMD EPYC), summing to 2.9 min.", "r²SCAN single point, 6 runs (cell with vacuum): from 11 s (54 atoms, 15 k-points) to 39 s (108 atoms, 16 k-points) on 16 vCPUs (AMD EPYC), summing to 2.2 min.", "r²SCAN single point, 6 runs: from 10 s (18 atoms, 90 k-points) to 32 s (54 atoms, 6 k-points, cell with vacuum) on 4 vCPUs (AMD EPYC), summing to 2.3 min.", "r²SCAN single point with band energies, 3 runs (cell with vacuum): from 42 s (90 atoms, 15 k-points, bands at 18 k-points) to 69 s (108 atoms, 16 k-points, bands at 20 k-points) on 16 vCPUs (AMD EPYC), summing to 3.0 min.", "r²SCAN single point with band energies, 2 runs (18 atoms, bands at 1 k-point): 9 s (32 k-points) and 9 s (75 k-points) on 4 vCPUs (AMD EPYC).", "HSE06 single point (18 atoms, 32 k-points): 15 s on 16 vCPUs (AMD EPYC).", "HSE06 single point, 3 runs (cell with vacuum): from 46 s to 59 s (both of those: 54 atoms, 6 k-points) on 16 vCPUs (AMD EPYC), summing to 2.6 min.", "Together these used 5.8 vCPU-hours.", "These runs were for 3 cuts of its faces together."]}}